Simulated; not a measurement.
{"formula": "CeFe4P12", "space_group": "Im-3", "property": "the gap in a hybrid whose exact exchange follows the crystal's screening at every distance", "method": {"name": "a range-separated dielectric-dependent hybrid, starting from the crystal as relaxed in r²SCAN", "program": "dft", "run_in": "DD-RSH-CAM with spin–orbit coupling", "in_general": "DD-RSH-CAM (Chen et al., 2018, Phys. Rev. Materials 2, 073803) has full exact exchange at short range, and at long range a share 1/ε∞, by r²SCAN. Elements beyond Ni bring spin–orbit coupling, except beside some lanthanides. Zero-point motion is omitted. On 37 semiconductors without O or Cu, at measured cells, its mean error was 0.16 eV, and plain HSE06's 0.22. Many oxides' gaps are 0.5 to 1 eV too wide. The DFT code gives the permittivity, the screening and the levels. Our own scripts fit the range, and find the band edges, taking levels between the k-mesh's points from a like hybrid of shorter range.", "caveats": ["Where a band edge is made of d levels whose shell isn't full, DD-RSH-CAM's gap can be far too wide: by 1 to 3 eV in the monoxides from MnO to NiO (Liu et al., 2020, J. Phys.: Condens. Matter 32, 015502). In our tests it is 0.7 eV too wide in TiO₂, whose shell is empty, and in LiCoO₂, whose cobalt has no moment, it is 6.5 eV where HSE06 gives 4.2.", "Where a band edge is made of f levels, DD-RSH-CAM's gap can be far too wide. In our tests of CeO₂ and ThO₂, whose f shells are empty, it is 5.0 and 7.3 eV, where HSE06 gives 3.6 and 6.1.", "If this gap lies between the filled and the empty d levels of Fe, a hybrid may overstate it, since in pyrite HSE06 sets such levels over 1 eV farther apart than GW does (Zhang and Jiang, 2021, Front. Chem. 9, 747972)."]}, "notes": ["The DFT code calculated the crystal as relaxed in r²SCAN, with no atom moved, and made its orbitals self-consistent in the dielectric-dependent hybrid DD-RSH-CAM. Here its share of exact exchange falls from 100% at short range to 4.4% at long range, and the rest is PBE's. The share is half way down when two electrons are 0.33 Å apart.", "The share at long range is the inverse of the electronic permittivity, which by perturbation theory in r²SCAN is 22.6.", "If this gap lies between the filled and the empty d levels of Fe, a hybrid may overstate it, since in pyrite HSE06 sets such levels over 1 eV farther apart than GW does (Zhang and Jiang, 2021, Front. Chem. 9, 747972)."], "structure": {"cell": {"a": 7.761}, "sites": [["Ce", "2a", 0, 0, 0], ["Fe", "8c", 0.25, 0.25, 0.25], ["P", "24g", 0, 0.151, 0.3513]], "relaxed_in": "r²SCAN", "starting_structure": "a calculated one from the Materials Project"}, "values": {"band_gap_by_DD-RSH-CAM_in_eV": 0.93, "excess_of_the_least_direct_gap_over_the_band_gap_by_DD-RSH-CAM_in_eV": 0.35, "electronic_permittivity_by_r²SCAN": 22.56, "inverse_range_of_the_screening_in_Å⁻¹": 1.45}, "notes_on_the_results": {"notes": ["The inverse range, μ = 1.45 Å⁻¹, is fitted to the screening, as calculated at 958 wavevectors in the random-phase approximation on r²SCAN's bands.", "Band gap in DD-RSH-CAM, with spin–orbit coupling: 0.93 eV, indirect, from Γ to N. The least direct gap is 1.28 eV, at Γ. Without the coupling the band gap is the same.", "Where a band edge is made of d levels whose shell isn't full, DD-RSH-CAM's gap can be far too wide: by 1 to 3 eV in the monoxides from MnO to NiO (Liu et al., 2020, J. Phys.: Condens. Matter 32, 015502). In our tests it is 0.7 eV too wide in TiO₂, whose shell is empty, and in LiCoO₂, whose cobalt has no moment, it is 6.5 eV where HSE06 gives 4.2. Where a band edge is made of f levels, DD-RSH-CAM's gap can be far too wide. In our tests of CeO₂ and ThO₂, whose f shells are empty, it is 5.0 and 7.3 eV, where HSE06 gives 3.6 and 6.1."]}, "run_times": {"this_calculation": ["r²SCAN DFPT permittivity and Born charges with their ground state (17 atoms, 6×6×6 k-mesh, 8×8×8 k-mesh for the field's response in a reduced basis): 3.1 min on 16 vCPUs (Intel Xeon).", "RPA@r²SCAN dielectric matrix at one q-point with its ground state (17 atoms, 2 k-points, 975 empty bands, 150 eV screening cutoff): 14 s on 16 vCPUs (AMD EPYC).", "DD-RSH-CAM single point (17 atoms, 4×4×4 k-mesh): 27 s on 16 vCPUs (AMD EPYC).", "DD-RSH-CAM's screened stand-in single point with band energies (17 atoms, 4×4×4 k-mesh, bands at 1 k-point): 36 s on 16 vCPUs (AMD EPYC).", "r²SCAN+SOC single point with band energies (17 atoms, 4×4×4 k-mesh, with a search for the band edges over many further k-points): 80 s on 16 vCPUs (AMD EPYC).", "DD-RSH-CAM+SOC single point (17 atoms, 4×4×4 k-mesh): 14 min on 16 vCPUs (Intel Xeon).", "DD-RSH-CAM's screened stand-in+SOC single point with band energies (17 atoms, 4×4×4 k-mesh, bands at 1 k-point): 4.9 min on 32 vCPUs (AMD EPYC).", "Together these used 7.9 vCPU-hours."]}}